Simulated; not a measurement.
{"formula": "Ti6RuZn5", "space_group": "Cmmm", "property": "electric field gradients and quadrupole couplings", "method": {"name": "r²SCAN", "program": "dft", "known_error": "In our tests on 74 crystals, 83 quadrupole couplings of various elements lay typically 10% from the measured ones, and within 25% four times in five, though small ones can be far off."}, "notes": ["The gradients are for atoms at rest. Vzz is the tensor's principal value of largest size. A coupling is the size of eQVzz/h, for the isotope's tabulated quadrupole moment Q (Stone, IAEA, INDC(NDS)-0833, 2021). A site's number counts its element's sites in the structure's order."], "caution": "Some of these results are doubtful; see the notes after them.", "structure": {"cell": {"a": 4.402, "b": 13.168, "c": 6.238}, "sites": [["Ti", "4k", 0, 0, 0.2487], ["Ti", "8n", 0, 0.3363, 0.246], ["Ru", "2b", 0.5, 0, 0], ["Zn", "2c", 0.5, 0, 0.5], ["Zn", "4i", 0, 0.1659, 0], ["Zn", "4j", 0, 0.1704, 0.5]], "relaxed_in": "r²SCAN", "starting_structure": "a calculated one from the Alexandria database"}, "values": {"sites": {"Ti1": {"Vzz_1e21_V_per_m2": -1.92, "asymmetry": 0.45, "isotope": "49Ti", "quadrupole_coupling_size_MHz": 11.5, "highest_NQR_line_MHz": 2.41}, "Ti2": {"Vzz_1e21_V_per_m2": -1.68, "asymmetry": 0.04, "isotope": "49Ti", "quadrupole_coupling_size_MHz": 10.0, "highest_NQR_line_MHz": 2.15}, "Ru": {"Vzz_1e21_V_per_m2": -1.7, "asymmetry": 0.85, "isotope": "101Ru", "quadrupole_coupling_size_MHz": 18.9, "highest_NQR_line_MHz": 5.12}, "Zn1": {"Vzz_1e21_V_per_m2": 0.62, "asymmetry": 0.52, "Vzz_axis": "along c", "isotope": "67Zn", "quadrupole_coupling_size_MHz": 1.83, "highest_NQR_line_MHz": 0.524}, "Zn2": {"Vzz_1e21_V_per_m2": 0.35, "asymmetry": 0.1, "Vzz_axis": "along b", "isotope": "67Zn", "quadrupole_coupling_size_MHz": 1.02, "highest_NQR_line_MHz": 0.307}, "Zn3": {"Vzz_1e21_V_per_m2": 0.28, "asymmetry": 0.01, "Vzz_axis": "along c", "isotope": "67Zn", "quadrupole_coupling_size_MHz": 0.834, "highest_NQR_line_MHz": 0.25}}}, "ground_state": {"method": "r²SCAN", "program": "dft", "energy_above_hull_meV_per_atom": 42, "magnetic_order": "none"}, "notes_on_the_results": {"notes": ["At Ti1, Ti2 and Ru, a coarser mesh of k-points may change the gradient by up to a quarter, or by 0.04 × 10²¹ V/m² where it is small.", "Where the asymmetry is near 1, Vzz's sign and axis say little."]}, "run_times": {"this_property": ["r²SCAN single point with electric field gradients (12 atoms, 1,050 k-points): 15 s on 16 vCPUs (AMD EPYC).", "r²SCAN single point with electric field gradients (12 atoms, 480 k-points): 41 s on 4 vCPUs (AMD EPYC).", "Together these used 6.7 vCPU-minutes."]}}